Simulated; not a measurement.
{"formula": "K2BaUF8", "space_group": "I-4m2", "property": "Bader charges", "method": {"name": "r²SCAN+U (U = 1 eV on uranium), with Bader's analysis of the density", "program": "our DFT code", "known_error": "In our tests on over 100 crystals, our DFT code's and VASP's mean charges of an element differed by 0.01 e in the median, and by about 0.3 e at most, in perchlorates, where our DFT code's match a calculation with all the electrons."}, "notes": ["A Bader charge is not an oxidation state: in a salt it's usually smaller, and in an alloy it also counts how the atoms share the space.", "Our own script averages the atoms' charges, and gives any maximum of the density on a bond between two like atoms of a non-metal or metalloid to those atoms.", "The values leave out spin–orbit coupling.", "The remaining notes are on the crystal's structure and ground state.", "The ground state's moments on uranium are the spins alone, without the orbital moments that spin–orbit coupling brings. The real moments on uranium, and their order, may be quite different, or they may vanish.", "In our tests on UO₂, CeO₂ and CeF₃, the gap in r²SCAN+U was about 1 to 3 eV too narrow (against the measured gaps in Chen and Kaltsoyannis, J. Phys. Chem. C 126, 11426, 2022; Lukens et al., Chemical Science, 2023; and Itoh et al., Journal of Luminescence, 2009).", "With spin–orbit coupling a gap in r²SCAN+U is usually too narrow, so it needn't be nearer the real one than the gap without.", "r²SCAN+U can choose the wrong magnetic order, or give one to a crystal that really has none."], "caution": "The crystal's structure or ground state is in some doubt; see the notes after the results.", "values": {"mean_charges_e": {"K": 0.9, "Ba": 1.73, "U": 2.9, "F": -0.8}, "mean_basin_volumes_Å3": {"K": 18.8, "Ba": 24.2, "U": 16.4, "F": 15.8}}, "structure": {"cell": {"a": 6.005, "c": 11.784}, "sites": [["K", "2a", 0, 0, 0], ["K", "2c", 0, 0.5, 0.25], ["Ba", "2b", 0, 0, 0.5], ["U", "2d", 0, 0.5, 0.75], ["F", "16j", 0.219, 0.2763, 0.6364]], "relaxed_in": "r²SCAN+U (U = 1 eV on uranium)", "starting_structure": "a calculated one from the Alexandria database"}, "ground_state": {"method": "r²SCAN+U", "program": "our DFT code", "energy_above_hull_meV_per_atom": 11, "magnetic_order": "ferromagnetic", "kind_of_order_is_decided_in_this_method": false}, "notes_on_the_results": {"notes": ["The basins leave out 4% of the cell, where the density is under 0.001 electrons per bohr³.", "The remaining notes are on the crystal's structure and ground state.", "The magnetic order is undecided, since the lowest states are too close to rank with confidence.", "An order of the f orbitals strains the crystal by up to 0.9% and shifts atoms by up to 0.03 Å, which is averaged out in the structure that is given."]}, "run_times": {"this_property": ["Our DFT code, r²SCAN+U single point with Bader charges (12 atoms, 200 k-points, spin-polarised): 55 s on 16 vCPUs (Intel Xeon)."]}}